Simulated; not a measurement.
{"formula": "CoF2", "space_group": "P4_2/mnm", "property": "the elastic constants, and the bulk, shear and Young's moduli", "method": {"name": "small strains, starting from the crystal as relaxed in PBE", "program": "our DFT code", "run_in": "PBE", "as_run": ["Our DFT code strained the relaxed crystal, in PBE."], "in_general": "The cell is strained slightly along each independent direction, its atoms are relaxed, and the elastic constants are read from the stresses, in the ground state's own method and magnetic order. The moduli are Hill's means for a dense polycrystal at 0 K. They say how a perfect crystal gives at first, and nothing of when it yields or breaks. Our DFT code, VASP or ABINIT gives the forces and stresses, and our own scripts fit the constants to them. Outside our DFT code they also relax the atoms, and they correct VASP's stress for its cutoff."}, "notes": ["Our DFT code strained the relaxed crystal, in PBE."], "caution": "Some of these results are doubtful; see the notes after them.", "structure": {"cell": {"a": 4.736, "c": 3.213}, "sites": [["Co", "2a", 0, 0, 0], ["F", "4f", 0.3032, 0.3032, 0]], "relaxed_in": "PBE", "starting_structure": "a measured one from the Crystallography Open Database"}, "values": {"bulk_modulus_in_GPa": 102, "shear_modulus_in_GPa": 31, "Young's_modulus_in_GPa": 85}, "notes_on_the_results": {"notes": ["Elastic constants in GPa (atoms relaxed under strains of about 1%, x along a and y in the plane of a and b): C₁₁ = 113, C₁₂ = 94.8, C₁₃ = 82.6, C₃₃ = 181, C₄₄ = 33.0, C₆₆ = 77.1.", "A polycrystal, by Hill's mean: bulk modulus 102 GPa, shear modulus 31.3 GPa, Young's modulus 85.2 GPa, Poisson's ratio 0.36. The crystal is so anisotropic that the mean is only a rough guide, since Reuss's and Voigt's bounds put the shear modulus between 24.1 and 38.5 GPa."]}, "run_times": {"this_calculation": ["Our DFT code, PBE relaxation in a fixed cell for the elastic constants, 5 runs (6 atoms, 648 k-points, spin-polarised): from 8 s (1 step) to 49 s (3 steps) on 16 vCPUs, summing to 2.0 min."]}}